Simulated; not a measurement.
{"series": "Loss of a proton from Co(III) with 1 × citrate, at a net charge of q", "what_changes": "the net charge q, by protons", "about": "These values are gathered from the members' own records, and the series may have further members that aren't given here. A pair of members is compared in the methods that have both. The methods disagree on it if two put it in opposite orders, each by more than any stated margin, and it's otherwise too close to tell if one is within that margin. Signs are counted likewise. A percentage is null where the mean size is within the margin. Agreement between methods doesn't show that they're right.", "quantities": [{"quantity": "pKa, with 12 outer waters", "methods_and_checks": ["Single points in def2-TZVPD and SMD water, with any CCSD(T) in a local approximation (DLPNO) and near its basis limit, on B3LYP-D4's structures and vibrations of the lowest forms that a learned potential proposed, at 25 °C. Any CCSD(T) has ωB97M-V's outer waters. All methods share their arrangements, which scatter by about 6 kJ/mol a solute, so small differences between members may be chance. Against 183 pKa values of complexes and oxoacids that were measured, or follow from measured constants, ωB97M-V's values with 12 outer waters were 1.6 powers of ten off on average (26% of their mean size), with a mean error of −0.3. The other methods' average misses were: PBE0-D3(BJ) 2.2, r²SCAN-D4 2.6, CCSD(T) 2.1 (on 81). Between like-charged cases that differ only in the ion or the ligand, the 1548 changes were off by 55% of their measured mean size, and 90% of the 1221 of a power of ten or more had the right sign. Within one oxidation state, the 563 changes were off by 80% of their measured mean size, and 85% of the 362 of a power of ten or more had the right sign. The check of ωB97M-V, whose marks were 2 powers of ten, 50% and 85%, was missed. "], "members": [{"member": "q = +1", "note": "[Co(C₆H₆O₇)(H₂O)₃]⁺ ⇌ [Co(C₆H₅O₇)(H₂O)₃] + H⁺. Its record lists a doubt.", "ωB97M-V": 0.1, "PBE0-D3(BJ)": -1.2, "r²SCAN-D4": -1.9}, {"member": "q = 0", "note": "[Co(C₆H₅O₇)(H₂O)₃] ⇌ [Co(C₆H₄O₇)(H₂O)₃]⁻ + H⁺.", "ωB97M-V": 5.4, "PBE0-D3(BJ)": 5.3, "r²SCAN-D4": 4.7}], "agreement": {"margin": 0.5, "all methods": {"on_each_member's_sign": {"agree": 1, "disagree": 0, "too_close_to_tell": 1}, "on_each_pair's_order": {"agree": 1, "disagree": 0}}, "PBE0-D3(BJ) against ωB97M-V": {"on_each_member's_sign": {"agree": 1, "disagree": 0, "too_close_to_tell": 1}, "on_each_pair's_order": {"agree": 1, "disagree": 0}, "mean_difference": -0.7, "mean_absolute_difference_as_percent_of_the_mean_size": 25.5, "mean_absolute_difference_in_changes_between_members_as_percent_of_their_mean_size": 22.6}, "r²SCAN-D4 against ωB97M-V": {"on_each_member's_sign": {"agree": 1, "disagree": 0, "too_close_to_tell": 1}, "on_each_pair's_order": {"agree": 1, "disagree": 0}, "mean_difference": -1.35, "mean_absolute_difference_as_percent_of_the_mean_size": 49.1, "mean_absolute_difference_in_changes_between_members_as_percent_of_their_mean_size": 24.5}}}, {"quantity": "pKa, with no outer waters", "methods_and_checks": ["Single points in def2-TZVPD and SMD water, with any CCSD(T) in a local approximation (DLPNO) and near its basis limit, on B3LYP-D4's structures and vibrations of the lowest forms that a learned potential proposed, at 25 °C. Each species' form was chosen by ωB97M-V, allowing for outer waters, and so needn't be its lowest without them, or in another method. Against 184 pKa values of complexes and oxoacids that were measured, or follow from measured constants, ωB97M-V's values with no outer waters were 3.7 powers of ten off on average (61% of their mean size), with a mean error of −1.6. The other methods' average misses were: PBE0-D3(BJ) 3.7, r²SCAN-D4 3.6, LC-ωPBE-D3(BJ) 3.8, CCSD(T) 4.3 (on 98). Between like-charged cases that differ only in the ion or the ligand, the 1583 changes were off by 91% of their measured mean size, and 87% of the 1256 of a power of ten or more had the right sign. Within one oxidation state, the 564 changes were off by 118% of their measured mean size, and 85% of the 363 of a power of ten or more had the right sign. The check of ωB97M-V, whose marks were 2 powers of ten, 50% and 85%, was missed. "], "members": [{"member": "q = +1", "note": "[Co(C₆H₆O₇)(H₂O)₃]⁺ ⇌ [Co(C₆H₅O₇)(H₂O)₃] + H⁺. Its record lists a doubt.", "ωB97M-V": -5.6, "PBE0-D3(BJ)": -3.3, "r²SCAN-D4": -4.5, "LC-ωPBE-D3(BJ)": -3.4}, {"member": "q = 0", "note": "[Co(C₆H₅O₇)(H₂O)₃] ⇌ [Co(C₆H₄O₇)(H₂O)₃]⁻ + H⁺.", "ωB97M-V": 5.3, "PBE0-D3(BJ)": 8.8, "r²SCAN-D4": 7.1, "LC-ωPBE-D3(BJ)": 8.5}], "agreement": {"margin": 0.5, "all methods": {"on_each_member's_sign": {"agree": 2, "disagree": 0}, "on_each_pair's_order": {"agree": 1, "disagree": 0}}, "PBE0-D3(BJ) against ωB97M-V": {"on_each_member's_sign": {"agree": 2, "disagree": 0}, "on_each_pair's_order": {"agree": 1, "disagree": 0}, "mean_difference": 2.9, "mean_absolute_difference_as_percent_of_the_mean_size": 53.2, "mean_absolute_difference_in_changes_between_members_as_percent_of_their_mean_size": 11.0}, "r²SCAN-D4 against ωB97M-V": {"on_each_member's_sign": {"agree": 2, "disagree": 0}, "on_each_pair's_order": {"agree": 1, "disagree": 0}, "mean_difference": 1.45, "mean_absolute_difference_as_percent_of_the_mean_size": 26.6, "mean_absolute_difference_in_changes_between_members_as_percent_of_their_mean_size": 6.4}, "LC-ωPBE-D3(BJ) against ωB97M-V": {"on_each_member's_sign": {"agree": 2, "disagree": 0}, "on_each_pair's_order": {"agree": 1, "disagree": 0}, "mean_difference": 2.7, "mean_absolute_difference_as_percent_of_the_mean_size": 49.5, "mean_absolute_difference_in_changes_between_members_as_percent_of_their_mean_size": 9.2}}}]}